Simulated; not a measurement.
{"formula": "CuAu6Zn8", "space_group": "R-3", "property": "Bader charges", "method": {"name": "r²SCAN, with Bader's analysis of the density", "program": "our DFT code", "known_error": "In our tests on over 100 crystals, our DFT code's and VASP's mean charges of an element differed by 0.01 e in the median, and by about 0.3 e at most, in perchlorates, where our DFT code's match a calculation with all the electrons."}, "notes": ["A Bader charge is not an oxidation state: in a salt it's usually smaller, and in an alloy it also counts how the atoms share the space.", "Our own script averages the atoms' charges, and gives any maximum of the density on a bond between two like atoms of a non-metal or metalloid to those atoms.", "Electrons between the atoms, as in an electride, count as an atom's unless the density has a maximum there.", "The values leave out spin–orbit coupling."], "values": {"mean_charges_e": {"Cu": 0.3, "Au": -0.78, "Zn": 0.55}, "mean_basin_volumes_Å3": {"Cu": 13.0, "Au": 22.1, "Zn": 13.8}}, "structure": {"cell": {"a": 7.444, "c": 15.995}, "sites": [["Cu", "3a", 0, 0, 0], ["Au", "18f", 0.0002, 0.3349, 0.6108], ["Zn", "6c", 0, 0, 0.3358], ["Zn", "18f", 0.0011, 0.3307, 0.1181]], "relaxed_in": "r²SCAN", "starting_structure": "a calculated one from the Alexandria database"}, "ground_state": {"method": "r²SCAN", "program": "our DFT code", "energy_above_hull_meV_per_atom": 34, "magnetic_order": "none"}, "run_times": {"this_property": ["Our DFT code, r²SCAN single point with Bader charges (15 atoms, 448 k-points): 20 s on 16 vCPUs (AMD EPYC)."]}}